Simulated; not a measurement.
{"formula": "TiNi2Pd", "space_group": "P4/mmm", "property": "electric field gradients and quadrupole couplings", "method": {"name": "r²SCAN", "program": "our DFT code", "known_error": "In our tests on 74 crystals, 83 quadrupole couplings of various elements lay typically 10% from the measured ones, and within 25% four times in five, though small ones can be far off."}, "notes": ["The gradients are for atoms at rest. Vzz is the tensor's principal value of largest size. A coupling is the size of eQVzz/h, for the isotope's tabulated quadrupole moment Q (Stone, IAEA, INDC(NDS)-0833, 2021).", "The gradient at Pd is what is left of large parts that cancel. In our repeats of gradients over 0.3 × 10²¹ V/m² that passed our other checks, our DFT code's and VASP's sizes differed by over a quarter at 3 of 36 sites of Pd and 12 of 55 of Pt.", "The gradient at Ni is less sure than the known error says. In our repeats of gradients over 0.3 × 10²¹ V/m² that passed our other checks, our DFT code's and VASP's sizes differed by over a quarter at 17 of 48 sites of Ni and 12 of 44 of Ir, against 4% of all others."], "caution": "Some of these results are doubtful; see the notes after them.", "structure": {"cell": {"a": 3.707, "c": 3.656}, "sites": [["Ti", "1a", 0, 0, 0], ["Ni", "2e", 0, 0.5, 0.5], ["Pd", "1c", 0.5, 0.5, 0]], "relaxed_in": "r²SCAN", "starting_structure": "a calculated one from the Alexandria database"}, "values": {"sites": {"Ti": {"Vzz_1e21_V_per_m2": 0.02}, "Ni": {"Vzz_1e21_V_per_m2": -3.66, "asymmetry": 0.63, "isotope": "61Ni", "quadrupole_coupling_size_MHz": 14.3, "highest_NQR_line_MHz": 7.62}, "Pd": {"Vzz_1e21_V_per_m2": -7.05, "asymmetry": 0.0, "isotope": "105Pd", "quadrupole_coupling_size_MHz": 113, "highest_NQR_line_MHz": 33.8}}}, "ground_state": {"method": "r²SCAN", "program": "our DFT code", "energy_above_hull_meV_per_atom": 55, "magnetic_order": "none"}, "notes_on_the_results": {"notes": ["At Ni and Pd, a coarser mesh of k-points may change the gradient by up to a quarter, or by 0.04 × 10²¹ V/m² where it is small.", "At Ti the asymmetry comes out as 0.00, with Vzz along c, and 49Ti's coupling and highest NQR line as 0.13 and 0.028 MHz. Only Vzz is given as a value, and it shows only that the gradient is near zero, since in a metal so small a one may be mostly the k-mesh's noise."]}, "run_times": {"this_property": ["Our DFT code, r²SCAN single point with electric field gradients (4 atoms, 19,404 k-points): 19 s on 16 vCPUs (AMD EPYC).", "Our DFT code, r²SCAN single point with electric field gradients (4 atoms, 7,680 k-points): 30 s on 4 vCPUs (AMD EPYC).", "Together these used 7.1 vCPU-minutes."]}}